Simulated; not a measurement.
{"material": "Mo₃Si on GaN(10-10)", "family": "contacts to nitride semiconductors", "design": {"semiconductor": "GaN", "face": "(10-10)", "contact": "Mo3Si"}, "name": "Mo₃Si on GaN(10-10)", "semiconductor": "GaN", "semiconductor_face": "(10-10)", "contact": "Mo3Si", "contact_structure": "A15", "contact_space_group": "Pm-3n", "spin": "none, so any magnetic order is left out", "terminating_element": null, "segregated_element": null, "method": "Periodic cells of alternating semiconductor and contact, each with two interfaces and its own orientation of the contact, which takes the strain. The learned potential PET-MAD chose each cell's endings and arrangement. Our DFT code then relaxed all but the semiconductor's middle in r²SCAN (PAW, 480 eV). A barrier joins r²SCAN's Fermi level to the bulk's HSE06 band edges through the electrostatic potential in that middle, with spin–orbit coupling in the valence edge. It and the interface energy are means of the cell's two interfaces. The interface energy is against the bulk semiconductor and the strained contact, whose strain energy is the learned potential's, at the chemical potentials given, which are in the middle of any range that is left free, and against the pure element for any added atoms. That with no reservoir has each cell at the potentials that favour it least, of those that the two crystals allow. A relaxation has settled once its forces are under 0.12 eV/Å and the next step promises under 0.03 eV, or once they are under 0.35 eV/Å and two steps have gained under 0.03 eV.", "check_against_measurements": {"summary": "This method failed its comparison with measurements on such contacts. Against published electron barriers of 13 contacts on GaN and AlN, it was 1.16 eV off (root mean square), though studies of n-type and p-type layers differ by more than that among themselves. Within one study, the difference between two contacts was 1.00 eV off, which is worse than the 0.42 eV of predicting none. AlGaN₂, BN, most compounds and interface energies are unchecked. That comparison came before the search was made to favour stoichiometric faces, and a rerun of most of its cases was still worse than predicting none. The calculated gaps of GaN and AlN are 3.15 and 5.61 eV, against a measured 3.43 (Liu et al., MRS Proceedings) and 6.02 (Physical Review B 82, 075208, 2010). So these values are this method's, and aren't known to be a real contact's.", "properties": {}}, "notes": ["with one cell, the barrier is that of the arrangement found, and another search could give a different one", "every interface is clean and at 0 K; the search lets the outer 3 to 4 Å of each crystal mix, which for a reactive metal can take up most or all of the contact, as that may be only 11 Å thick", "the search is short and can miss the lowest arrangement, and the barriers have no image lowering or band bending", "the k-mesh is shifted to leave out the zone's centre, so states at a band's very edge aren't sampled; a negative barrier means that the Fermi level lies in the band, and its size is rough", "VASP supplied the band edges' small steps from the k-mesh to the true extrema, and the spin–orbit shift", "in choosing the cells, any more or less N than a stoichiometric face has was priced at whichever end of the semiconductor's range of chemical potentials favours it least"], "electron_barrier_eV": 1.01, "hole_barrier_eV": 2.15, "hse06_band_gap_eV": 3.15, "interface_energy_J_per_m2": 1.99, "interface_energy_with_no_reservoir_J_per_m2": 2.13, "values_are": "means over the cells", "cells_without_a_result": 0, "barrier_standard_error_eV": 0.27, "barrier_standard_error_is": "from the 0.27 eV by which such a contact's cells usually scatter", "chemical_potentials_against_the_elements_eV": {"Ga": -0.65, "N": -0.65, "Mo": -0.22, "Si": -0.66}, "cells": [{"contact_face": "(100)", "contact_strains_percent": [6.3, -2.1], "area_angstrom2": 49.7, "formula": "Ga48Mo38N48Si14", "electron_barrier_eV": 1.01, "hole_barrier_eV": 2.15, "interface_energy_J_per_m2": 1.99, "k_mesh": [6, 4, 1], "largest_force_eV_per_angstrom": 0.125, "relaxation_settled": true, "thickest_mixed_layer_angstrom": 0.0, "contact_atoms": 52, "contact_atoms_over_3.6_angstrom_from_the_semiconductors": 38, "structure_from_the_learned_potential": {"lattice_angstrom": [[0.0, 5.194, 0.0], [-9.565, 0.0, 0.0], [3.186, -2.576, 38.512]], "species": ["Mo", "Mo", "Mo", "Si", "Si", "Mo", "Mo", "Mo", "Si", "Si", "Mo", "Mo", "Mo", "Ga", "N", "N", "Ga", "Ga", "N", "Ga", "N", "N", "N", "Ga", "Ga", "N", "Ga", "Ga", "N", "N", "Ga", "N", "N", "N", "Ga", "Ga", "Ga", "Ga", "N", "Ga", "N", "Ga", "N", "Ga", "N", "Ga", "N", "Ga", "N", "Ga", "N", "Ga", "N", "Ga", "N", "Ga", "N", "Ga", "N", "Ga", "N", "Ga", "N", "Ga", "N", "Ga", "N", "Ga", "N", "Ga", "N", "Ga", "N", "Ga", "N", "Ga", "N", "Ga", "N", "Ga", "N", "Ga", "N", "Ga", "N", "Ga", "Ga", "Ga", "N", "N", "N", "Ga", "N", "N", "Ga", "Ga", "N", "Ga", "N", "Ga", "N", "N", "Ga", "N", "Ga", "Ga", "N", "N", "Ga", "Mo", "Mo", "Mo", "Si", "Si", "Mo", "Mo", "Mo", "Si", "Si", "Mo", "Mo", "Mo", "Mo", "Mo", "Si", "Si", "Mo", "Mo", "Mo", "Mo", "Mo", "Mo", "Mo", "Mo", "Mo", "Mo", "Si", "Si", "Mo", "Mo", "Si", "Si", "Mo", "Mo", "Mo", "Mo", "Mo", "Mo"], "cartesian_positions_angstrom": [[-2.811, 1.945, -14.5], [-7.653, 1.957, -14.504], [-7.652, 4.514, -14.5], [-0.453, 3.239, -14.428], [-5.271, 3.248, -14.412], [-2.849, 4.509, -14.416], [-5.156, 0.772, -13.038], [-0.453, 0.608, -13.01], [-7.572, 0.671, -12.323], [-2.828, 0.756, -12.217], [-8.54, 3.236, -12.194], [-4.232, 3.051, -12.097], [-1.608, 3.183, -12.07], [-4.8, 0.073, -10.267], [-4.754, 3.256, -10.148], [-8.003, 3.243, -10.141], [-1.583, 5.226, -10.066], [-7.982, 5.19, -10.036], [-1.593, 3.267, -10.017], [-6.377, 2.6, -9.277], [-6.354, 0.644, -9.206], [-3.214, 0.642, -9.184], [-0.005, 0.649, -9.161], [-9.558, 2.591, -9.173], [-3.195, 2.591, -9.16], [-6.376, 3.228, -7.411], [-6.36, 5.185, -7.356], [-3.202, 5.186, -7.341], [-3.196, 3.232, -7.342], [-9.562, 3.231, -7.344], [-0.003, 5.184, -7.312], [-7.959, 0.636, -6.444], [-1.604, 0.636, -6.434], [-4.786, 0.639, -6.433], [-7.955, 2.595, -6.443], [-4.798, 2.595, -6.439], [-1.596, 2.593, -6.424], [-4.783, -0.0, -4.59], [-4.787, 3.238, -4.607], [-1.596, -0.0, -4.586], [-1.595, 3.239, -4.599], [-7.967, 0.0, -4.593], [-7.968, 3.237, -4.609], [-6.377, 2.599, -3.682], [-6.377, 0.642, -3.682], [-3.188, 2.599, -3.682], [-3.188, 0.642, -3.682], [0.0, 2.599, -3.682], [0.0, 0.642, -3.682], [-3.188, 0.002, -1.841], [-3.188, 3.239, -1.841], [0.0, 0.002, -1.841], [0.0, 3.239, -1.841], [-6.377, 0.002, -1.841], [-6.377, 3.239, -1.841], [-4.783, 2.599, -0.92], [-4.783, 0.642, -0.92], [-1.594, 2.599, -0.92], [-1.594, 0.642, -0.92], [-7.971, 2.599, -0.92], [-7.971, 0.642, -0.92], [-1.594, 0.002, 0.92], [-1.594, 3.239, 0.92], [-7.971, 0.002, 0.92], [-7.971, 3.239, 0.92], [-4.783, 0.002, 0.92], [-4.783, 3.239, 0.92], [-3.188, 2.599, 1.841], [-3.188, 0.642, 1.841], [0.0, 2.599, 1.841], [0.0, 0.642, 1.841], [-6.377, 2.599, 1.841], [-6.377, 0.642, 1.841], [0.0, 0.002, 3.682], [0.0, 3.239, 3.682], [-6.377, 0.002, 3.682], [-6.377, 3.239, 3.682], [-3.188, 0.002, 3.682], [-3.188, 3.239, 3.682], [-1.595, 2.599, 4.59], [-1.598, 0.642, 4.606], [-7.973, 2.599, 4.587], [-7.971, 0.644, 4.599], [-4.778, 2.599, 4.593], [-4.78, 0.642, 4.608], [-7.972, 5.196, 6.425], [-1.609, 5.198, 6.439], [-4.766, 5.198, 6.443], [-1.597, 3.243, 6.433], [-7.98, 3.24, 6.434], [-4.77, 3.239, 6.444], [-6.379, 2.596, 7.311], [-6.372, 0.643, 7.343], [-0.007, 0.644, 7.341], [-0.013, 2.598, 7.342], [-3.17, 2.597, 7.356], [-3.187, 0.639, 7.41], [-0.005, 5.201, 9.16], [-6.38, 3.259, 9.16], [-6.367, 5.201, 9.172], [-0.025, 3.252, 9.184], [-3.164, 3.253, 9.207], [-3.187, 5.208, 9.276], [-7.968, 0.683, 10.015], [-4.793, 2.605, 10.037], [-7.958, 2.643, 10.066], [-4.812, 0.658, 10.142], [-1.564, 0.67, 10.148], [-1.609, 2.682, 10.266], [-7.985, 0.605, 12.067], [-1.038, 0.482, 12.098], [-5.353, 0.656, 12.195], [-9.202, 3.371, 12.219], [-4.382, 3.285, 12.323], [-6.827, 3.233, 13.006], [-1.968, 3.386, 13.036], [-9.227, 1.931, 14.417], [-2.082, 0.666, 14.412], [-6.828, 0.664, 14.428], [-4.462, 1.935, 14.5], [-4.464, 4.576, 14.502], [-9.188, 4.566, 14.496], [-2.042, 3.238, 15.577], [-6.827, 3.25, 15.546], [-9.219, 3.235, 16.837], [-4.438, 3.253, 16.849], [-3.237, 0.648, 16.86], [-8.023, 0.658, 16.849], [-0.857, 0.649, 16.843], [-5.639, 0.654, 16.865], [-2.042, 3.246, 18.027], [-6.833, 3.252, 18.037], [-9.22, 4.554, 19.256], [-4.436, 4.551, 19.255], [-9.222, 1.951, 19.256], [-4.436, 1.95, 19.256], [-2.041, 0.652, 19.256], [-6.832, 0.657, 19.256], [-2.043, 3.246, 20.482], [-6.835, 3.253, 20.473], [-9.22, 3.234, 21.672], [-4.439, 3.253, 21.661], [-3.239, 0.648, 21.653], [-8.024, 0.658, 21.664], [-0.858, 0.649, 21.671], [-5.64, 0.655, 21.65], [-2.043, 3.241, 22.93], [-6.826, 3.25, 22.963]]}, "structure_relaxed_in_r2scan": {"lattice_angstrom": [[0.0, 5.194, 0.0], [-9.565, 0.0, 0.0], [3.196, -2.613, 38.454]], "species": ["Mo", "Mo", "Mo", "Si", "Si", "Mo", "Mo", "Mo", "Si", "Si", "Mo", "Mo", "Mo", "Ga", "N", "N", "Ga", "Ga", "N", "Ga", "N", "N", "N", "Ga", "Ga", "N", "Ga", "Ga", "N", "N", "Ga", "N", "N", "N", "Ga", "Ga", "Ga", "Ga", "N", "Ga", "N", "Ga", "N", "Ga", "N", "Ga", "N", "Ga", "N", "Ga", "N", "Ga", "N", "Ga", "N", "Ga", "N", "Ga", "N", "Ga", "N", "Ga", "N", "Ga", "N", "Ga", "N", "Ga", "N", "Ga", "N", "Ga", "N", "Ga", "N", "Ga", "N", "Ga", "N", "Ga", "N", "Ga", "N", "Ga", "N", "Ga", "Ga", "Ga", "N", "N", "N", "Ga", "N", "N", "Ga", "Ga", "N", "Ga", "N", "Ga", "N", "N", "Ga", "N", "Ga", "Ga", "N", "N", "Ga", "Mo", "Mo", "Mo", "Si", "Si", "Mo", "Mo", "Mo", "Si", "Si", "Mo", "Mo", "Mo", "Mo", "Mo", "Si", "Si", "Mo", "Mo", "Mo", "Mo", "Mo", "Mo", "Mo", "Mo", "Mo", "Mo", "Si", "Si", "Mo", "Mo", "Si", "Si", "Mo", "Mo", "Mo", "Mo", "Mo", "Mo"], "cartesian_positions_angstrom": [[-2.845, 2.011, -14.509], [-7.675, 2.033, -14.431], [-7.676, 4.57, -14.45], [-0.508, 3.296, -14.397], [-5.279, 3.296, -14.41], [-2.874, 4.6, -14.457], [-5.177, 0.813, -13.008], [-0.469, 0.654, -12.97], [-7.575, 0.704, -12.281], [-2.832, 0.819, -12.226], [-8.565, 3.258, -12.213], [-4.2, 3.157, -12.109], [-1.705, 3.277, -12.058], [-4.818, 0.066, -10.283], [-4.743, 3.263, -10.132], [-7.988, 3.248, -10.136], [-1.586, 5.233, -10.069], [-7.984, 5.181, -10.031], [-1.573, 3.284, -9.988], [-6.367, 2.602, -9.276], [-6.357, 0.65, -9.196], [-3.221, 0.655, -9.194], [-0.006, 0.658, -9.151], [-9.541, 2.595, -9.17], [-3.191, 2.598, -9.163], [-6.371, 3.233, -7.399], [-6.358, 5.189, -7.362], [-3.202, 5.192, -7.358], [-3.191, 3.241, -7.331], [-9.553, 3.238, -7.331], [-0.003, 5.188, -7.317], [-7.958, 0.639, -6.44], [-1.604, 0.641, -6.433], [-4.783, 0.643, -6.43], [-7.95, 2.596, -6.443], [-4.793, 2.597, -6.442], [-1.592, 2.597, -6.428], [-4.783, -0.0, -4.596], [-4.786, 3.238, -4.601], [-1.597, 0.001, -4.594], [-1.593, 3.24, -4.593], [-7.967, 0.0, -4.598], [-7.966, 3.238, -4.601], [-6.377, 2.599, -3.682], [-6.377, 0.642, -3.682], [-3.188, 2.599, -3.682], [-3.188, 0.642, -3.682], [0.0, 2.599, -3.682], [0.0, 0.642, -3.682], [-3.188, 0.002, -1.841], [-3.188, 3.239, -1.841], [0.0, 0.002, -1.841], [0.0, 3.239, -1.841], [-6.377, 0.002, -1.841], [-6.377, 3.239, -1.841], [-4.783, 2.599, -0.92], [-4.783, 0.642, -0.92], [-1.594, 2.599, -0.92], [-1.594, 0.642, -0.92], [-7.971, 2.599, -0.92], [-7.971, 0.642, -0.92], [-1.594, 0.002, 0.92], [-1.594, 3.239, 0.92], [-7.971, 0.002, 0.92], [-7.971, 3.239, 0.92], [-4.783, 0.002, 0.92], [-4.783, 3.239, 0.92], [-3.188, 2.599, 1.841], [-3.188, 0.642, 1.841], [0.0, 2.599, 1.841], [0.0, 0.642, 1.841], [-6.377, 2.599, 1.841], [-6.377, 0.642, 1.841], [0.0, 0.002, 3.682], [0.0, 3.239, 3.682], [-6.377, 0.002, 3.682], [-6.377, 3.239, 3.682], [-3.188, 0.002, 3.682], [-3.188, 3.239, 3.682], [-1.595, 2.596, 4.596], [-1.598, 0.64, 4.602], [-7.974, 2.597, 4.594], [-7.97, 0.642, 4.594], [-4.779, 2.596, 4.598], [-4.778, 0.64, 4.603], [-7.969, 5.191, 6.43], [-1.605, 5.192, 6.443], [-4.762, 5.19, 6.444], [-1.595, 3.237, 6.432], [-7.981, 3.236, 6.434], [-4.769, 3.233, 6.441], [-6.38, 2.588, 7.319], [-6.365, 0.638, 7.333], [-0.003, 0.641, 7.333], [-0.014, 2.592, 7.36], [-3.17, 2.589, 7.364], [-3.183, 0.633, 7.402], [-0.003, 5.191, 9.165], [-6.383, 3.251, 9.154], [-6.352, 5.188, 9.172], [-0.033, 3.247, 9.197], [-3.169, 3.242, 9.199], [-3.179, 5.194, 9.278], [-7.95, 0.682, 9.99], [-4.796, 2.579, 10.034], [-7.964, 2.631, 10.071], [-4.8, 0.646, 10.139], [-1.555, 0.66, 10.136], [-1.63, 2.657, 10.287], [-8.08, 0.672, 12.061], [-1.009, 0.553, 12.113], [-5.374, 0.653, 12.217], [-9.205, 3.407, 12.23], [-4.381, 3.292, 12.285], [-6.842, 3.242, 12.976], [-1.984, 3.398, 13.014], [-9.246, 1.993, 14.462], [-2.085, 0.687, 14.415], [-6.88, 0.688, 14.402], [-4.482, 1.962, 14.454], [-4.482, 4.619, 14.436], [-9.217, 4.597, 14.514], [-2.058, 3.267, 15.542], [-6.833, 3.272, 15.51], [-9.228, 3.262, 16.841], [-4.442, 3.27, 16.818], [-3.258, 0.672, 16.848], [-8.034, 0.684, 16.845], [-0.865, 0.676, 16.839], [-5.643, 0.671, 16.836], [-2.062, 3.269, 18.01], [-6.834, 3.272, 18.013], [-9.23, 4.575, 19.23], [-4.44, 4.561, 19.23], [-9.232, 1.971, 19.23], [-4.446, 1.972, 19.23], [-2.054, 0.672, 19.23], [-6.833, 0.671, 19.23], [-2.061, 3.267, 20.451], [-6.833, 3.27, 20.447], [-9.227, 3.259, 21.619], [-4.441, 3.267, 21.641], [-3.257, 0.67, 21.612], [-8.032, 0.682, 21.615], [-0.864, 0.672, 21.621], [-5.642, 0.667, 21.624], [-2.055, 3.262, 22.918], [-6.831, 3.268, 22.949]]}}], "notes_on_the_results": {"notes": ["the search could add or remove atoms at the chemical potentials given, as if from a reservoir, and the interface energy includes what that gained; had the two crystals been their only source, with pure elements left over, the same cells would give 2.13 J/m², or less if those elements reacted in turn"]}, "run_times": ["structure search with the learned potential PET-MAD (148 atoms): 793 s on 16 vCPUs (AMD EPYC).", "r²SCAN relaxation in our DFT code (148 atoms): 876 s on 16 vCPUs (Intel Xeon).", "r²SCAN single point in our DFT code (148 atoms): 996 s on 16 vCPUs (AMD EPYC)."]}